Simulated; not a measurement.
{"formula": "RhIr6Pt", "space_group": "P4/mmm", "property": "Mössbauer parameters", "of": {"nucleus": "193Ir"}, "method": {"name": "r²SCAN", "program": "dft", "known_error": "These runs use's own PAW data, which differ from the ground state's."}, "notes": ["Spin–orbit coupling is left out, which can move the gradients at and beside Ir and Pt. In our tests it moved some heavy elements' by next to nothing, and Bi's in Bi₂Se₃ by over half."], "caution": "Some of these results are doubtful; see the notes after them.", "structure": {"cell": {"a": 3.849, "c": 7.702}, "sites": [["Rh", "1a", 0, 0, 0], ["Ir", "1c", 0.5, 0.5, 0], ["Ir", "1d", 0.5, 0.5, 0.5], ["Ir", "4i", 0, 0.5, 0.2462], ["Pt", "1b", 0, 0, 0.5]], "relaxed_in": "r²SCAN", "starting_structure": "a calculated one from the Alexandria database"}, "values": {"sites": {"Ir1": {"isomer_shift_mm_per_s": 0.22, "quadrupole_splitting_mm_per_s": -0.62, "Vzz_1e21_V_per_m2": -4.02, "asymmetry": 0, "Vzz_axis": "along c"}, "Ir2": {"isomer_shift_mm_per_s": -0.23, "quadrupole_splitting_mm_per_s": -0.17, "Vzz_1e21_V_per_m2": -1.11, "asymmetry": 0, "Vzz_axis": "along c"}, "Ir3": {"isomer_shift_mm_per_s": -0.01, "quadrupole_splitting_mm_per_s": -0.39, "Vzz_1e21_V_per_m2": -2.52, "asymmetry": 0.06, "Vzz_axis": "at right angles to c"}}, "mean_isomer_shift_mm_per_s": -0.01}, "ground_state": {"method": "r²SCAN", "program": "dft", "energy_above_hull_meV_per_atom": 54, "magnetic_order": "none"}, "notes_on_the_results": {"notes": ["The parameters are for atoms at rest. Velocities are for the γ ray of 73 keV. The splitting has the sign of eQVzz, for the ground level's tabulated quadrupole moment Q of +751 mb (Stone, IAEA, INDC(NDS)-0833, 2021). A site's number counts its element's sites in the structure's order.", "At Ir1, a coarser mesh of k-points changes the quadrupole splitting by 0.04 mm/s.", "At Ir2, a coarser mesh of k-points changes the quadrupole splitting by 0.02 mm/s.", "By Löwdin's projections in the DFT code, Ir1's d orbitals hold 7.84 electrons, and dxy + dx²−y² − (dxz + dyz)/2 − dz² is +0.02, with z along the axis of Vzz; Ir2's d orbitals hold 7.90 electrons, and dxy + dx²−y² − (dxz + dyz)/2 − dz² is +0.02, with z along the axis of Vzz; Ir3's d orbitals hold 7.87 electrons, and dxy + dx²−y² − (dxz + dyz)/2 − dz² is +0.02, with z along the axis of Vzz. These counts move charge from anions to cations, so they compare only between sites with like neighbours, and to about 0.03 electron. A positive imbalance makes Vzz more positive, but uneven p orbitals, which aren't counted, often outweigh it.", "The isomer shift is against Ir metal, from the density at the nucleus by a straight line that is fitted to the measured shifts of 7 sites. So few sites make the known error itself unsure, and five of them are complex ions, which we calculated in salts of our own choice."]}, "run_times": {"this_property": ["r²SCAN single point with electric field gradients (8 atoms, 3,388 k-points): 99 s on 4 vCPUs (Intel Xeon).", "r²SCAN single point with electric field gradients on a coarser k-mesh as a check (8 atoms, 1,620 k-points): 28 s on 4 vCPUs (Intel Xeon).", "r²SCAN single point (8 atoms, 810 k-points): 34 s on 4 vCPUs (Intel Xeon).", "Together these used 11 vCPU-minutes."]}}